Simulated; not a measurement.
{"formula": "ScRh3B2", "space_group": "P6/mmm", "property": "electric field gradients and quadrupole couplings", "method": {"name": "r²SCAN", "program": "dft", "known_error": "In our tests on 74 crystals, none a known magnet or with a U, 83 quadrupole couplings lay typically 10% from the measured ones, but small ones can be far off, and in four salts with nearly degenerate d orbitals Fe's Mössbauer splittings were mostly 1.6 to 3 times too large."}, "notes": ["The gradients are for atoms at rest. Vzz is the tensor's principal value of largest size. A coupling is the size of eQVzz/h, for the isotope's tabulated quadrupole moment Q (Stone, IAEA, INDC(NDS)-0833, 2021).", "The gradients are those of the magnetic state, whose order, uneven filling of the orbitals or slight distortion can give a site a gradient or an asymmetry that the structure's symmetry forbids. Where it makes a site's atoms differ, the largest is given. An NQR line leaves out the hyperfine field of that order, which would split it.", "The remaining notes are on the crystal's structure and ground state.", "r²SCAN can give a metal moments that are too large, or that the real one lacks, and can choose the wrong order."], "caution": "Some of these results are doubtful; see the notes after them.", "structure": {"cell": {"a": 5.475, "c": 2.9}, "sites": [["Sc", "1a", 0, 0, 0], ["Rh", "3g", 0.5, 0, 0.5], ["B", "2c", "1/3", "2/3", 0]], "relaxed_in": "r²SCAN", "starting_structure": "a calculated one, made by putting other elements into a structure from the Materials Project or the Crystallography Open Database and relaxing it with the learned potential PET-OMat"}, "values": {"sites": {"Sc": {"Vzz_1e21_V_per_m2": 0.44, "asymmetry": 0.03, "isotope": "45Sc", "quadrupole_coupling_size_MHz": 2.36, "highest_NQR_line_MHz": 0.506}, "Rh": {"Vzz_1e21_V_per_m2": 3.65, "asymmetry": 0.2}, "B": {"Vzz_1e21_V_per_m2": 0.03}}}, "ground_state": {"method": "r²SCAN", "program": "dft", "energy_above_hull_meV_per_atom": 23, "magnetic_order": "antiferromagnetic", "kind_of_order_is_decided_in_this_method": false}, "notes_on_the_results": {"notes": ["By Löwdin's projections, B's p orbital along the axis of Vzz holds 0.81 electrons, and the two across it 0.88 each on average. These counts move charge from anions to cations, so they compare only between sites with like neighbours, and to about 0.03 electron. In our tests an imbalance of under 0.2 electron followed the gradient poorly.", "At Sc and Rh, a coarser mesh of k-points may change the gradient by up to a quarter, or by 0.04 × 10²¹ V/m² where it is small.", "At B the asymmetry comes out as 0.01, with Vzz along c, and 11B's coupling and highest NQR line as 0.034 and 0.017 MHz. Only Vzz is given as a value, and it shows only that the gradient is near zero, since in a metal so small a one may be mostly the k-mesh's noise.", "The remaining notes are on the crystal's structure and ground state.", "The magnetic order is undecided, since the lowest states are too close to rank with confidence."]}, "run_times": {"this_property": ["r²SCAN single point with electric field gradients, 2 runs (12 atoms, spin-polarised): 21 s (616 k-points) and 44 s (1,224 k-points) on 16 vCPUs (AMD EPYC).", "r²SCAN single point (12 atoms, 850 k-points, spin-polarised): 35 s on 16 vCPUs (AMD EPYC).", "Together these used 27 vCPU-minutes."]}}